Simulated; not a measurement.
{"formula": "Pd12Zn3In", "space_group": "P4/mmm", "property": "electric field gradients and quadrupole couplings", "method": {"name": "r²SCAN", "program": "our DFT code", "known_error": "In our tests on 74 crystals, 83 quadrupole couplings of various elements lay typically 10% from the measured ones, and within 25% four times in five, though small ones can be far off."}, "notes": ["The gradients are for atoms at rest. Vzz is the tensor's principal value of largest size. A coupling is the size of eQVzz/h, for the isotope's tabulated quadrupole moment Q (Stone, IAEA, INDC(NDS)-0833, 2021). A site's number counts its element's sites in the structure's order.", "Spin–orbit coupling is left out, which can move the gradients at and beside In. In our tests it moved some heavy elements' by next to nothing, and Bi's in Bi₂Se₃ by over half."], "caution": "Some of these results are doubtful; see the notes after them.", "values": {"sites": {"Pd1": {"Vzz_1e21_V_per_m2": 0.28, "asymmetry": 0.0, "isotope": "105Pd", "quadrupole_coupling_size_MHz": 4.52, "highest_NQR_line_MHz": 1.36}, "Pd2": {"Vzz_1e21_V_per_m2": -4.67, "asymmetry": 0.0, "isotope": "105Pd", "quadrupole_coupling_size_MHz": 74.5, "highest_NQR_line_MHz": 22.3}, "Pd3": {"Vzz_1e21_V_per_m2": -0.57, "asymmetry": 0.0, "isotope": "105Pd", "quadrupole_coupling_size_MHz": 9.03, "highest_NQR_line_MHz": 2.71}, "Pd4": {"Vzz_1e21_V_per_m2": 1.39, "asymmetry": 0.65, "isotope": "105Pd", "quadrupole_coupling_size_MHz": 22.1, "highest_NQR_line_MHz": 6.21}, "Pd5": {"Vzz_1e21_V_per_m2": -2.23, "asymmetry": 0.16, "isotope": "105Pd", "quadrupole_coupling_size_MHz": 35.5, "highest_NQR_line_MHz": 10.6}, "Zn1": {"Vzz_1e21_V_per_m2": -0.05, "asymmetry": 0.0, "isotope": "67Zn", "quadrupole_coupling_size_MHz": 0.138, "highest_NQR_line_MHz": 0.042}, "Zn2": {"Vzz_1e21_V_per_m2": 0.05, "asymmetry": 0.0, "isotope": "67Zn", "quadrupole_coupling_size_MHz": 0.149, "highest_NQR_line_MHz": 0.045}, "In": {"Vzz_1e21_V_per_m2": 0.21, "asymmetry": 0.0, "Vzz_axis": "along c", "isotope": "115In", "quadrupole_coupling_size_MHz": 4.0, "highest_NQR_line_MHz": 0.666}}}, "structure": {"cell": {"a": 3.918, "c": 15.523}, "sites": [["Pd", "1a", 0, 0, 0], ["Pd", "1b", 0, 0, 0.5], ["Pd", "2g", 0, 0, 0.2443], ["Pd", "4i", 0, 0.5, 0.1221], ["Pd", "4i", 0, 0.5, 0.3674], ["Zn", "1c", 0.5, 0.5, 0], ["Zn", "2h", 0.5, 0.5, 0.2451], ["In", "1d", 0.5, 0.5, 0.5]], "relaxed_in": "r²SCAN", "starting_structure": "a calculated one from the Alexandria database"}, "ground_state": {"method": "r²SCAN", "program": "our DFT code", "energy_above_hull_meV_per_atom": 50, "magnetic_order": "none"}, "notes_on_the_results": {"notes": ["At In, a coarser mesh of k-points changes the gradient by 9%.", "By Löwdin's projections, In's p orbital along the axis of Vzz holds 0.74 electrons, and the two across it 0.69 each on average. These counts move charge from anions to cations, so they compare only between sites with like neighbours, and to about 0.03 electron. In our tests an imbalance of under 0.2 electron followed the gradient poorly.", "The gradient at Pd1, Pd2, Pd3, Pd4 and Pd5 is what is left of large parts that cancel. In our repeats of gradients over 0.3 × 10²¹ V/m² that passed our other checks, our DFT code's and VASP's sizes differed by over a quarter at 3 of 36 sites of Pd and 12 of 55 of Pt.", "At Pd1, Pd2, Pd3, Pd4, Pd5, Zn1 and Zn2, a coarser mesh of k-points may change the gradient by up to a quarter, or by 0.04 × 10²¹ V/m² where it is small."]}, "run_times": {"this_property": ["Our DFT code, r²SCAN single point with electric field gradients (16 atoms, 768 k-points): 25 s on 16 vCPUs (Intel Xeon).", "Our DFT code, r²SCAN single point with electric field gradients (16 atoms, 392 k-points): 71 s on 4 vCPUs (Intel Xeon).", "Our DFT code, r²SCAN single point (16 atoms, 864 k-points): 53 s on 16 vCPUs (Intel Xeon).", "Together these used 26 vCPU-minutes."]}}